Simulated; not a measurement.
{"formula": "CaMg3O4", "space_group": "Pmmm", "property": "band gap under pressure", "method": {"name": "r²SCAN, from cells of slightly less and more volume with the shape and atoms relaxed, at 0 K", "program": "dft", "known_error": "In our tests of r²SCAN on nine mostly stiff crystals without moments, the gap's dE/d ln V was on average 1.0 eV from the measured one and its dE/dP 7 meV per GPa, though a soft crystal's error per GPa can be many times that."}, "notes": ["The remaining notes are on the crystal's structure and ground state.", "The gap in r²SCAN is typically 20 to 30% too narrow, by our tests."], "structure": {"cell": {"a": 3.067, "b": 4.426, "c": 6.198}, "sites": [["Ca", "1a", 0, 0, 0], ["Mg", "1c", 0, 0, 0.5], ["Mg", "2t", 0.5, 0.5, 0.2617], ["O", "1e", 0, 0.5, 0], ["O", "1g", 0, 0.5, 0.5], ["O", "2s", 0.5, 0, 0.2734]], "relaxed_in": "r²SCAN", "starting_structure": "a calculated one from the Open Quantum Materials Database"}, "values": {"gap_slope_with_pressure_meV_per_GPa": 56.8, "gap_slope_with_log_volume_eV": -8.43, "least_direct_gap_slope_with_log_volume_eV": -8.43, "hydrostatic_bulk_modulus_GPa": 149}, "ground_state": {"method": "r²SCAN", "program": "dft", "energy_above_hull_meV_per_atom": 101, "band_gap_eV": 4.91, "magnetic_order": "none"}, "notes_on_the_results": {"notes": ["With 2% less and more volume (steps of 0.02 in ln V), and the shape and atoms relaxed, the pressure changes by +3.09 and −2.85 GPa, which is a bulk modulus of 149 GPa. Each 1% of volume changes a by 0.33%, b by 0.36% and c by 0.32%.", "The r²SCAN gap changes by +170 meV when squeezed and by −167 meV when stretched, so dE/d ln V is −8.43 eV and dE/dP is 56.8 meV per GPa.", "The gap stays direct, so the least direct gap has nearly the same slope."]}, "run_times": {"this_property": ["r²SCAN relaxation in a fixed cell, 6 runs (8 atoms, 420 k-points): from 5 s (2 steps) to 10 s (4 steps) on 16 vCPUs (AMD EPYC), summing to 46 s.", "r²SCAN single point with band energies, 3 runs (8 atoms, 108 k-points, bands at 78 k-points): 6 to 7 s each on 4 vCPUs (AMD EPYC), summing to 19 s.", "Together these used 14 vCPU-minutes."]}}